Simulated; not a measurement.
{"formula": "LiMgCdF6", "space_group": "P4_2nm", "property": "magnetic ground state among collinear orders", "method": {"name": "r²SCAN", "program": "dft", "known_error": "On oxides and halides that come out as metals without a U in our tests, it told rightly whether a magnet has a net moment or is an antiferromagnet in 25 of 44, and gave moments to 32 of 38 that have no magnetic order. Its competing phases and elements may have used any of our builds. Put on one zero, their energies agreed within 0.13 meV per atom in nine of ten, but about one magnetic run in fifty ended in another state."}, "notes": ["The moments are spins alone, and a site's is that within a sphere whose radius is about 0.4 of its atom's shortest bond.", "A label such as F1 counts that element's sites, in the structure's order.", "Without a U, r²SCAN can turn an insulating oxide or halide with moments into a metal.", "r²SCAN can give a metal moments that are too large, or that the real one lacks, and can choose the wrong order."], "caution": "Some of these results are doubtful; see the notes after them.", "structure": {"cell": {"a": 4.729, "c": 9.535}, "sites": [["Li", "2a", 0, 0, 0], ["Mg", "2a", 0, 0, 0.3367], ["Cd", "2a", 0, 0, 0.6696], ["F", "4c", 0.1815, 0.1815, 0.1718], ["F", "4c", 0.1989, 0.1989, 0.4913], ["F", "4c", 0.204, 0.204, 0.8435]], "relaxed_in": "r²SCAN", "starting_structure": "a calculated one from the Alexandria database"}, "values": {"magnetic_order": "ferromagnetic", "kind_of_order_is_decided_in_this_method": true, "net_moment_μB_per_formula_unit": 1.0, "magnetisation_T": 0.11, "site_moments_μB": {"Cd": 0.18, "F1": 0.15, "F2": 0.14, "F3": 0.13}, "spin_polarisation_at_fermi_level_percent": -100, "whole_band_gap_of_the_insulating_spin_eV": 6.62, "list_of_orders": [{"order": "parallel spins", "energy_meV_per_magnetic_atom": 0}, {"order": "spins opposed in none of the Cd–Cd pairs at 4.73 Å and half at 5.82 Å", "energy_meV_per_magnetic_atom": 6.8}, {"order": "spins opposed in all of the Cd–Cd pairs at 4.73 Å and half at 5.82 Å", "energy_meV_per_magnetic_atom": 9.3}, {"order": "spins opposed in none of the Cd–Cd pairs at 4.73 Å and all at 5.82 Å", "energy_meV_per_magnetic_atom": 12.7}]}, "ground_state": {"method": "r²SCAN", "program": "dft", "energy_above_hull_meV_per_atom": 90}, "notes_on_the_results": {"notes": ["By their coarse meshes of k-points, the list's energies can be several meV off.", "The polarisation is averaged over about 0.1 eV, and is negative since it favours the minority spin.", "This is the lowest state found from nine collinear starts. The list's distances and energies, per Cd, are from rougher runs with fewer k-points, on the structure relaxed from parallel spins. With the full k-points, and relaxed only where that promised a gain, the best other state of short period (spins opposed in all of the pairs at 4.73 Å and half at 5.82 Å) lies 10.2 meV per Cd higher. An order that turns over less often, as with two layers up and two down, or unevenly, as with one spin in four, lies closer to parallel spins, at +6.4 meV per Cd with the full k-points, but isn't counted as the best other state. The list leaves out further states, from +34 up.", "It is a half-metal, with its gap in the majority spin."]}}